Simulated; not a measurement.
{"series": "The resistance that guests add to the Σ3 (111)[1-10] symmetric tilt boundary of RuAl (CsCl type)", "what_changes": "the guest", "about": "These values are gathered from the members' own records, and the series may have further members that aren't given here. A pair of members is compared in the methods that have both. The methods disagree on it if two put it in opposite orders, each by more than any stated margin, and it's otherwise too close to tell if one is within that margin. Signs are counted likewise. A percentage is null where the mean size is within the margin. Agreement between methods doesn't show that they're right.", "quantities": [{"quantity": "the added specific resistance at 1.62 guests per nm², in fΩ m²", "methods_and_checks": [{"for": ["Ag in place of Al", "Ag in place of Ru", "Al in place of Ru", "B as an interstitial", "C as an interstitial", "Cl in place of Al", "Cl in place of Ru", "Cu in place of Al", "Cu in place of Ru", "F as an interstitial", "H as an interstitial", "Mg in place of Al", "Mg in place of Ru", "Mo in place of Al", "Mo in place of Ru", "N as an interstitial", "Ni in place of Ru", "O as an interstitial", "P in place of Al", "P in place of Ru", "Ru in place of Al", "S in place of Al", "S in place of Ru", "Si in place of Al", "Si in place of Ru", "Sn in place of Al", "Sn in place of Ru", "Ta in place of Al", "Ta in place of Ru", "Ti in place of Al", "Ti in place of Ru", "W in place of Al", "W in place of Ru", "Zn in place of Al", "Zn in place of Ru"], "about": "Landauer transmission from plane-wave DFT, in r²SCAN, PBEsol and LAK (the meta-GGA of Lebeda, Aschebrock and Kümmel), across one flat, ordered boundary that r²SCAN relaxed from potentials' proposals. The resistance leaves out the perfect crystals' ballistic one. We found no usable measurement of what a known amount of an impurity adds to a boundary's resistance. On elemental metals' clean boundaries this method missed its lab check, as in earlier studies, since real polycrystals resisted up to several times as much. The guests are an ordered array, relaxed from the lowest site that a dilute search found."}, {"for": ["Co in place of Al", "Co in place of Ru", "Mn in place of Al", "Mn in place of Ru", "Ni in place of Al"], "about": "The resistance leaves out the perfect crystals' ballistic one. We found no usable measurement of what a known amount of an impurity adds to a boundary's resistance. On elemental metals' clean boundaries this method missed its lab check, as in earlier studies, since real polycrystals resisted up to several times as much. The guests are an ordered array, relaxed from the lowest site that a dilute search found."}], "members": [{"member": "Ag in place of Al", "note": "The clean boundary has 1.5 fΩ m² in r²SCAN. In r²SCAN and PBEsol and LAK this cell or the clean one lacks the second, refined self-consistent run, so their difference is less sure.", "r²SCAN": -0.25, "PBEsol": -0.26, "LAK": -0.25}, {"member": "Ag in place of Ru", "note": "The clean boundary has 1.5 fΩ m² in r²SCAN. In r²SCAN the guest hardly binds to this boundary, if at all, so it wouldn't gather there. Its site lies 2.8 Å from the plane, inside a grain. In r²SCAN and PBEsol and LAK this cell or the clean one lacks the second, refined self-consistent run, so their difference is less sure.", "r²SCAN": 0.0, "PBEsol": -0.02, "LAK": 0.03}, {"member": "Al in place of Ru", "note": "The clean boundary has 1.5 fΩ m² in r²SCAN. In r²SCAN and PBEsol and LAK this cell or the clean one lacks the second, refined self-consistent run, so their difference is less sure.", "r²SCAN": 0.46, "PBEsol": 0.38, "LAK": 0.56}, {"member": "B as an interstitial", "note": "The clean boundary has 1.5 fΩ m² in r²SCAN. From its start at the searched site the grains slid by 0.0 Å, and neighbours' distances changed by up to 0.7 Å. So the boundary has changed its form, and the added resistance includes that. In r²SCAN and PBEsol and LAK this cell or the clean one lacks the second, refined self-consistent run, so their difference is less sure.", "r²SCAN": 0.24, "PBEsol": 0.18, "LAK": 0.3}, {"member": "C as an interstitial", "note": "The clean boundary has 1.5 fΩ m² in r²SCAN. In r²SCAN the guest hardly binds to this boundary, if at all, so it wouldn't gather there. Its site lies 2.8 Å from the plane, inside a grain. In r²SCAN and PBEsol and LAK this cell or the clean one lacks the second, refined self-consistent run, so their difference is less sure.", "r²SCAN": 0.02, "PBEsol": -0.03, "LAK": 0.06}, {"member": "Cl in place of Al", "note": "The clean boundary has 1.5 fΩ m² in r²SCAN. In r²SCAN and PBEsol and LAK this cell or the clean one lacks the second, refined self-consistent run, so their difference is less sure.", "r²SCAN": 0.04, "PBEsol": 0.02, "LAK": 0.07}, {"member": "Cl in place of Ru", "note": "The clean boundary has 1.5 fΩ m² in r²SCAN. The methods differ by more than twofold on what the guest adds, so its size is unsettled. In r²SCAN and PBEsol and LAK this cell or the clean one lacks the second, refined self-consistent run, so their difference is less sure.", "r²SCAN": 0.06, "PBEsol": -0.01, "LAK": 0.12}, {"member": "Co in place of Al", "r²SCAN": 0.35, "PBEsol": 0.27, "LDA": 0.23}, {"member": "Co in place of Ru", "r²SCAN": 0.11, "PBEsol": -0.17, "LDA": -0.18}, {"member": "Cu in place of Al", "note": "The clean boundary has 1.5 fΩ m² in r²SCAN. In r²SCAN and PBEsol and LAK this cell or the clean one lacks the second, refined self-consistent run, so their difference is less sure.", "r²SCAN": -0.12, "PBEsol": -0.14, "LAK": -0.11}, {"member": "Cu in place of Ru", "note": "The clean boundary has 1.5 fΩ m² in r²SCAN. In r²SCAN the guest hardly binds to this boundary, if at all, so it wouldn't gather there. Its site lies 1.3 Å from the plane. The methods differ by more than twofold on what the guest adds, so its size is unsettled. In r²SCAN and PBEsol and LAK this cell or the clean one lacks the second, refined self-consistent run, so their difference is less sure.", "r²SCAN": 0.25, "PBEsol": 0.16, "LAK": 0.36}, {"member": "F as an interstitial", "note": "The clean boundary has 1.5 fΩ m² in r²SCAN. In r²SCAN and PBEsol and LAK this cell or the clean one lacks the second, refined self-consistent run, so their difference is less sure.", "r²SCAN": -0.22, "PBEsol": -0.21, "LAK": -0.22}, {"member": "H as an interstitial", "note": "The clean boundary has 1.5 fΩ m² in r²SCAN. In r²SCAN and PBEsol and LAK this cell or the clean one lacks the second, refined self-consistent run, so their difference is less sure.", "r²SCAN": 0.06, "PBEsol": 0.06, "LAK": 0.05}, {"member": "Mg in place of Al", "note": "The clean boundary has 1.5 fΩ m² in r²SCAN. In r²SCAN and PBEsol and LAK this cell or the clean one lacks the second, refined self-consistent run, so their difference is less sure.", "r²SCAN": -0.12, "PBEsol": -0.13, "LAK": -0.12}, {"member": "Mg in place of Ru", "note": "The clean boundary has 1.5 fΩ m² in r²SCAN. In r²SCAN and PBEsol and LAK this cell or the clean one lacks the second, refined self-consistent run, so their difference is less sure.", "r²SCAN": 0.13, "PBEsol": 0.09, "LAK": 0.17}, {"member": "Mn in place of Al", "r²SCAN": 0.12, "PBEsol": 0.06, "LDA": 0.06}, {"member": "Mn in place of Ru", "r²SCAN": 0.01, "PBEsol": 0.0, "LDA": 0.02}, {"member": "Mo in place of Al", "note": "The clean boundary has 1.5 fΩ m² in r²SCAN. In r²SCAN the guest hardly binds to this boundary, if at all, so it wouldn't gather there. Its site lies 2.0 Å from the plane. In r²SCAN and PBEsol and LAK this cell or the clean one lacks the second, refined self-consistent run, so their difference is less sure.", "r²SCAN": -0.08, "PBEsol": -0.09, "LAK": -0.06}, {"member": "Mo in place of Ru", "note": "The clean boundary has 1.5 fΩ m² in r²SCAN. In r²SCAN and PBEsol and LAK this cell or the clean one lacks the second, refined self-consistent run, so their difference is less sure.", "r²SCAN": 0.13, "PBEsol": 0.11, "LAK": 0.15}, {"member": "N as an interstitial", "note": "The clean boundary has 1.5 fΩ m² in r²SCAN. In r²SCAN the guest hardly binds to this boundary, if at all, so it wouldn't gather there. Its site lies 1.1 Å from the plane. In r²SCAN and PBEsol and LAK this cell or the clean one lacks the second, refined self-consistent run, so their difference is less sure.", "r²SCAN": -0.18, "PBEsol": -0.22, "LAK": -0.15}, {"member": "Ni in place of Al", "r²SCAN": 0.32, "PBEsol": 0.26, "LDA": 0.26}, {"member": "Ni in place of Ru", "note": "The clean boundary has 1.5 fΩ m² in r²SCAN. In r²SCAN the guest hardly binds to this boundary, if at all, so it wouldn't gather there. Its site lies 1.2 Å from the plane. In r²SCAN and PBEsol and LAK this cell or the clean one lacks the second, refined self-consistent run, so their difference is less sure.", "r²SCAN": -0.18, "PBEsol": -0.19, "LAK": -0.15}, {"member": "O as an interstitial", "note": "The clean boundary has 1.5 fΩ m² in r²SCAN. In r²SCAN and PBEsol and LAK this cell or the clean one lacks the second, refined self-consistent run, so their difference is less sure.", "r²SCAN": -0.3, "PBEsol": -0.31, "LAK": -0.29}, {"member": "P in place of Al", "note": "The clean boundary has 1.5 fΩ m² in r²SCAN. In r²SCAN and PBEsol and LAK this cell or the clean one lacks the second, refined self-consistent run, so their difference is less sure.", "r²SCAN": -0.15, "PBEsol": -0.15, "LAK": -0.16}, {"member": "P in place of Ru", "note": "The clean boundary has 1.5 fΩ m² in r²SCAN. In r²SCAN and PBEsol and LAK this cell or the clean one lacks the second, refined self-consistent run, so their difference is less sure.", "r²SCAN": 0.41, "PBEsol": 0.37, "LAK": 0.47}, {"member": "Ru in place of Al", "note": "The clean boundary has 1.5 fΩ m² in r²SCAN. In r²SCAN and PBEsol and LAK this cell or the clean one lacks the second, refined self-consistent run, so their difference is less sure.", "r²SCAN": -0.09, "PBEsol": -0.14, "LAK": -0.1}, {"member": "S in place of Al", "note": "The clean boundary has 1.5 fΩ m² in r²SCAN. In r²SCAN and PBEsol and LAK this cell or the clean one lacks the second, refined self-consistent run, so their difference is less sure.", "r²SCAN": -0.1, "PBEsol": -0.13, "LAK": -0.07}, {"member": "S in place of Ru", "note": "The clean boundary has 1.5 fΩ m² in r²SCAN. In r²SCAN and PBEsol and LAK this cell or the clean one lacks the second, refined self-consistent run, so their difference is less sure.", "r²SCAN": 0.31, "PBEsol": 0.26, "LAK": 0.36}, {"member": "Si in place of Al", "note": "The clean boundary has 1.5 fΩ m² in r²SCAN. In r²SCAN the guest hardly binds to this boundary, if at all, so it wouldn't gather there. Its site lies 2.1 Å from the plane. In r²SCAN and PBEsol and LAK this cell or the clean one lacks the second, refined self-consistent run, so their difference is less sure.", "r²SCAN": -0.06, "PBEsol": -0.05, "LAK": -0.07}, {"member": "Si in place of Ru", "note": "The clean boundary has 1.5 fΩ m² in r²SCAN. In r²SCAN and PBEsol and LAK this cell or the clean one lacks the second, refined self-consistent run, so their difference is less sure.", "r²SCAN": 0.43, "PBEsol": 0.36, "LAK": 0.49}, {"member": "Sn in place of Al", "note": "The clean boundary has 1.5 fΩ m² in r²SCAN. In r²SCAN and PBEsol and LAK this cell or the clean one lacks the second, refined self-consistent run, so their difference is less sure.", "r²SCAN": -0.19, "PBEsol": -0.19, "LAK": -0.2}, {"member": "Sn in place of Ru", "note": "The clean boundary has 1.5 fΩ m² in r²SCAN. In r²SCAN the guest hardly binds to this boundary, if at all, so it wouldn't gather there. Its site lies 1.2 Å from the plane. In r²SCAN and PBEsol and LAK this cell or the clean one lacks the second, refined self-consistent run, so their difference is less sure.", "r²SCAN": 0.23, "PBEsol": 0.19, "LAK": 0.29}, {"member": "Ta in place of Al", "note": "The clean boundary has 1.5 fΩ m² in r²SCAN. In r²SCAN the guest hardly binds to this boundary, if at all, so it wouldn't gather there. Its site lies 1.9 Å from the plane. In r²SCAN and PBEsol and LAK this cell or the clean one lacks the second, refined self-consistent run, so their difference is less sure.", "r²SCAN": -0.11, "PBEsol": -0.12, "LAK": -0.1}, {"member": "Ta in place of Ru", "note": "The clean boundary has 1.5 fΩ m² in r²SCAN. In r²SCAN and PBEsol and LAK this cell or the clean one lacks the second, refined self-consistent run, so their difference is less sure.", "r²SCAN": 0.16, "PBEsol": 0.15, "LAK": 0.17}, {"member": "Ti in place of Al", "note": "The clean boundary has 1.5 fΩ m² in r²SCAN. In r²SCAN the guest hardly binds to this boundary, if at all, so it wouldn't gather there. Its site lies 2.0 Å from the plane. In r²SCAN and PBEsol and LAK this cell or the clean one lacks the second, refined self-consistent run, so their difference is less sure.", "r²SCAN": 0.01, "PBEsol": -0.01, "LAK": 0.02}, {"member": "Ti in place of Ru", "note": "The clean boundary has 1.5 fΩ m² in r²SCAN. In r²SCAN and PBEsol and LAK this cell or the clean one lacks the second, refined self-consistent run, so their difference is less sure.", "r²SCAN": 0.3, "PBEsol": 0.29, "LAK": 0.32}, {"member": "W in place of Al", "note": "The clean boundary has 1.5 fΩ m² in r²SCAN. In r²SCAN the guest hardly binds to this boundary, if at all, so it wouldn't gather there. Its site lies 2.0 Å from the plane. In r²SCAN and PBEsol and LAK this cell or the clean one lacks the second, refined self-consistent run, so their difference is less sure.", "r²SCAN": -0.09, "PBEsol": -0.11, "LAK": -0.07}, {"member": "W in place of Ru", "note": "The clean boundary has 1.5 fΩ m² in r²SCAN. In r²SCAN and PBEsol and LAK this cell or the clean one lacks the second, refined self-consistent run, so their difference is less sure.", "r²SCAN": 0.12, "PBEsol": 0.1, "LAK": 0.13}, {"member": "Zn in place of Al", "note": "The clean boundary has 1.5 fΩ m² in r²SCAN. In r²SCAN and PBEsol and LAK this cell or the clean one lacks the second, refined self-consistent run, so their difference is less sure.", "r²SCAN": -0.04, "PBEsol": -0.05, "LAK": -0.04}, {"member": "Zn in place of Ru", "note": "The clean boundary has 1.5 fΩ m² in r²SCAN. In r²SCAN and PBEsol and LAK this cell or the clean one lacks the second, refined self-consistent run, so their difference is less sure.", "r²SCAN": 0.45, "PBEsol": 0.34, "LAK": 0.58}], "agreement": {"margin": 0.045, "PBEsol against r²SCAN": {"on_each_member's_sign": {"agree": 32, "disagree": 1, "too_close_to_tell": 7}, "on_each_pair's_order": {"agree": 654, "disagree": 12, "too_close_to_tell": 114}, "mean_difference": -0.038, "mean_absolute_difference_as_percent_of_the_mean_size": 22.3, "mean_absolute_difference_in_changes_between_members_as_percent_of_their_mean_size": 18.0}, "LAK against r²SCAN": {"on_each_member's_sign": {"agree": 30, "disagree": 0, "too_close_to_tell": 5}, "on_each_pair's_order": {"agree": 511, "disagree": 0, "too_close_to_tell": 84}, "mean_difference": 0.0289, "mean_absolute_difference_as_percent_of_the_mean_size": 18.2, "mean_absolute_difference_in_changes_between_members_as_percent_of_their_mean_size": 15.2}, "LDA against r²SCAN": {"on_each_member's_sign": {"agree": 3, "disagree": 1, "too_close_to_tell": 1}, "on_each_pair's_order": {"agree": 6, "disagree": 1, "too_close_to_tell": 3}, "mean_difference": -0.104, "mean_absolute_difference_as_percent_of_the_mean_size": 59.3, "mean_absolute_difference_in_changes_between_members_as_percent_of_their_mean_size": 74.2}}}, {"quantity": "the added specific resistance at 3.24 guests per nm², in fΩ m²", "methods_and_checks": [{"for": ["Ag in place of Al", "Ag in place of Ru", "Al in place of Ru", "C as an interstitial", "Cl in place of Al", "Cl in place of Ru", "Cu in place of Al", "Cu in place of Ru", "F as an interstitial", "H as an interstitial", "Mg in place of Al", "Mg in place of Ru", "Mo in place of Al", "Mo in place of Ru", "N as an interstitial", "Ni in place of Ru", "O as an interstitial", "P in place of Al", "P in place of Ru", "Ru in place of Al", "S in place of Al", "S in place of Ru", "Si in place of Al", "Si in place of Ru", "Sn in place of Al", "Sn in place of Ru", "Ta in place of Al", "Ta in place of Ru", "Ti in place of Al", "Ti in place of Ru", "W in place of Al", "W in place of Ru", "Zn in place of Al", "Zn in place of Ru"], "about": "Landauer transmission from plane-wave DFT, in r²SCAN, PBEsol and LAK (the meta-GGA of Lebeda, Aschebrock and Kümmel), across one flat, ordered boundary that r²SCAN relaxed from potentials' proposals. The resistance leaves out the perfect crystals' ballistic one. We found no usable measurement of what a known amount of an impurity adds to a boundary's resistance. On elemental metals' clean boundaries this method missed its lab check, as in earlier studies, since real polycrystals resisted up to several times as much. The guests are an ordered array, relaxed from the lowest site that a dilute search found."}, {"for": ["Co in place of Al", "Co in place of Ru", "Mn in place of Al", "Mn in place of Ru", "Ni in place of Al"], "about": "The resistance leaves out the perfect crystals' ballistic one. We found no usable measurement of what a known amount of an impurity adds to a boundary's resistance. On elemental metals' clean boundaries this method missed its lab check, as in earlier studies, since real polycrystals resisted up to several times as much. The guests are an ordered array, relaxed from the lowest site that a dilute search found."}], "members": [{"member": "Ag in place of Al", "note": "The clean boundary has 1.5 fΩ m² in r²SCAN. In r²SCAN and PBEsol and LAK this cell or the clean one lacks the second, refined self-consistent run, so their difference is less sure.", "r²SCAN": -0.41, "PBEsol": -0.42, "LAK": -0.41}, {"member": "Ag in place of Ru", "note": "The clean boundary has 1.5 fΩ m² in r²SCAN. In r²SCAN the guest hardly binds to this boundary, if at all, so it wouldn't gather there. Its site lies 2.8 Å from the plane, inside a grain. In r²SCAN and PBEsol and LAK this cell or the clean one lacks the second, refined self-consistent run, so their difference is less sure.", "r²SCAN": 0.17, "PBEsol": 0.12, "LAK": 0.22}, {"member": "Al in place of Ru", "note": "The clean boundary has 1.5 fΩ m² in r²SCAN. In r²SCAN and PBEsol and LAK this cell or the clean one lacks the second, refined self-consistent run, so their difference is less sure.", "r²SCAN": 0.78, "PBEsol": 0.66, "LAK": 0.91}, {"member": "C as an interstitial", "note": "The clean boundary has 1.5 fΩ m² in r²SCAN. In r²SCAN the guest hardly binds to this boundary, if at all, so it wouldn't gather there. Its site lies 2.8 Å from the plane, inside a grain. The methods differ by more than twofold on what the guest adds, so its size is unsettled. In r²SCAN and PBEsol and LAK this cell or the clean one lacks the second, refined self-consistent run, so their difference is less sure.", "r²SCAN": 0.04, "PBEsol": -0.03, "LAK": 0.09}, {"member": "Cl in place of Al", "note": "The clean boundary has 1.5 fΩ m² in r²SCAN. In r²SCAN and PBEsol and LAK this cell or the clean one lacks the second, refined self-consistent run, so their difference is less sure. An atom moved by 0.3 Å in the last relaxation, so this form differs from the bicrystal's.", "r²SCAN": 0.07, "PBEsol": 0.03, "LAK": 0.1}, {"member": "Cl in place of Ru", "note": "The clean boundary has 1.5 fΩ m² in r²SCAN. From its start at the searched site the grains slid by 0.4 Å, and neighbours' distances changed by up to 0.9 Å. So the boundary has changed its form, and the added resistance includes that. The methods differ by more than twofold on what the guest adds, so its size is unsettled. In r²SCAN and PBEsol and LAK this cell or the clean one lacks the second, refined self-consistent run, so their difference is less sure.", "r²SCAN": 0.13, "PBEsol": -0.01, "LAK": 0.27}, {"member": "Co in place of Al", "r²SCAN": 0.58, "PBEsol": 0.45, "LDA": 0.4}, {"member": "Co in place of Ru", "r²SCAN": 0.07, "PBEsol": -0.29, "LDA": -0.3}, {"member": "Cu in place of Al", "note": "The clean boundary has 1.5 fΩ m² in r²SCAN. In r²SCAN and PBEsol and LAK this cell or the clean one lacks the second, refined self-consistent run, so their difference is less sure.", "r²SCAN": -0.22, "PBEsol": -0.25, "LAK": -0.23}, {"member": "Cu in place of Ru", "note": "The clean boundary has 1.5 fΩ m² in r²SCAN. In r²SCAN the guest hardly binds to this boundary, if at all, so it wouldn't gather there. Its site lies 1.3 Å from the plane. The methods differ by more than twofold on what the guest adds, so its size is unsettled. In r²SCAN and PBEsol and LAK this cell or the clean one lacks the second, refined self-consistent run, so their difference is less sure.", "r²SCAN": 0.16, "PBEsol": 0.08, "LAK": 0.25}, {"member": "F as an interstitial", "note": "The clean boundary has 1.5 fΩ m² in r²SCAN. In r²SCAN and PBEsol and LAK this cell or the clean one lacks the second, refined self-consistent run, so their difference is less sure.", "r²SCAN": -0.18, "PBEsol": -0.21, "LAK": -0.12}, {"member": "H as an interstitial", "note": "The clean boundary has 1.5 fΩ m² in r²SCAN. In r²SCAN and PBEsol and LAK this cell or the clean one lacks the second, refined self-consistent run, so their difference is less sure.", "r²SCAN": 0.09, "PBEsol": 0.11, "LAK": 0.07}, {"member": "Mg in place of Al", "note": "The clean boundary has 1.5 fΩ m² in r²SCAN. In r²SCAN and PBEsol and LAK this cell or the clean one lacks the second, refined self-consistent run, so their difference is less sure.", "r²SCAN": -0.22, "PBEsol": -0.23, "LAK": -0.22}, {"member": "Mg in place of Ru", "note": "The clean boundary has 1.5 fΩ m² in r²SCAN. In r²SCAN and PBEsol and LAK this cell or the clean one lacks the second, refined self-consistent run, so their difference is less sure.", "r²SCAN": 0.59, "PBEsol": 0.52, "LAK": 0.66}, {"member": "Mn in place of Al", "r²SCAN": 0.21, "PBEsol": 0.13, "LDA": 0.13}, {"member": "Mn in place of Ru", "r²SCAN": 0.14, "PBEsol": 0.03, "LDA": 0.04}, {"member": "Mo in place of Al", "note": "The clean boundary has 1.5 fΩ m² in r²SCAN. In r²SCAN the guest hardly binds to this boundary, if at all, so it wouldn't gather there. Its site lies 2.0 Å from the plane. The methods differ by more than twofold on what the guest adds, so its size is unsettled. In r²SCAN and PBEsol and LAK this cell or the clean one lacks the second, refined self-consistent run, so their difference is less sure.", "r²SCAN": 0.04, "PBEsol": -0.02, "LAK": 0.1}, {"member": "Mo in place of Ru", "note": "The clean boundary has 1.5 fΩ m² in r²SCAN. In r²SCAN and PBEsol and LAK this cell or the clean one lacks the second, refined self-consistent run, so their difference is less sure.", "r²SCAN": 0.77, "PBEsol": 0.62, "LAK": 0.9}, {"member": "N as an interstitial", "note": "The clean boundary has 1.5 fΩ m² in r²SCAN. In r²SCAN the guest hardly binds to this boundary, if at all, so it wouldn't gather there. Its site lies 1.1 Å from the plane. The methods differ by more than twofold on what the guest adds, so its size is unsettled. In r²SCAN and PBEsol and LAK this cell or the clean one lacks the second, refined self-consistent run, so their difference is less sure.", "r²SCAN": -0.13, "PBEsol": -0.21, "LAK": -0.06}, {"member": "Ni in place of Al", "r²SCAN": 0.5, "PBEsol": 0.37, "LDA": 0.37}, {"member": "Ni in place of Ru", "note": "The clean boundary has 1.5 fΩ m² in r²SCAN. In r²SCAN the guest hardly binds to this boundary, if at all, so it wouldn't gather there. Its site lies 1.2 Å from the plane. In r²SCAN and PBEsol and LAK this cell or the clean one lacks the second, refined self-consistent run, so their difference is less sure.", "r²SCAN": -0.32, "PBEsol": -0.34, "LAK": -0.27}, {"member": "O as an interstitial", "note": "The clean boundary has 1.5 fΩ m² in r²SCAN. In r²SCAN and PBEsol and LAK this cell or the clean one lacks the second, refined self-consistent run, so their difference is less sure.", "r²SCAN": -0.34, "PBEsol": -0.37, "LAK": -0.33}, {"member": "P in place of Al", "note": "The clean boundary has 1.5 fΩ m² in r²SCAN. In r²SCAN and PBEsol and LAK this cell or the clean one lacks the second, refined self-consistent run, so their difference is less sure.", "r²SCAN": -0.02, "PBEsol": -0.04, "LAK": 0.0}, {"member": "P in place of Ru", "note": "The clean boundary has 1.5 fΩ m² in r²SCAN. In r²SCAN and PBEsol and LAK this cell or the clean one lacks the second, refined self-consistent run, so their difference is less sure.", "r²SCAN": 0.57, "PBEsol": 0.5, "LAK": 0.64}, {"member": "Ru in place of Al", "note": "The clean boundary has 1.5 fΩ m² in r²SCAN. In r²SCAN and PBEsol and LAK this cell or the clean one lacks the second, refined self-consistent run, so their difference is less sure.", "r²SCAN": -0.27, "PBEsol": -0.29, "LAK": -0.27}, {"member": "S in place of Al", "note": "The clean boundary has 1.5 fΩ m² in r²SCAN. The methods differ by more than twofold on what the guest adds, so its size is unsettled. In r²SCAN and PBEsol and LAK this cell or the clean one lacks the second, refined self-consistent run, so their difference is less sure.", "r²SCAN": 0.17, "PBEsol": 0.1, "LAK": 0.21}, {"member": "S in place of Ru", "note": "The clean boundary has 1.5 fΩ m² in r²SCAN. In r²SCAN and PBEsol and LAK this cell or the clean one lacks the second, refined self-consistent run, so their difference is less sure.", "r²SCAN": 0.69, "PBEsol": 0.53, "LAK": 0.85}, {"member": "Si in place of Al", "note": "The clean boundary has 1.5 fΩ m² in r²SCAN. In r²SCAN the guest hardly binds to this boundary, if at all, so it wouldn't gather there. Its site lies 2.1 Å from the plane. In r²SCAN and PBEsol and LAK this cell or the clean one lacks the second, refined self-consistent run, so their difference is less sure.", "r²SCAN": -0.1, "PBEsol": -0.08, "LAK": -0.12}, {"member": "Si in place of Ru", "note": "The clean boundary has 1.5 fΩ m² in r²SCAN. In r²SCAN and PBEsol and LAK this cell or the clean one lacks the second, refined self-consistent run, so their difference is less sure.", "r²SCAN": 0.56, "PBEsol": 0.49, "LAK": 0.65}, {"member": "Sn in place of Al", "note": "The clean boundary has 1.5 fΩ m² in r²SCAN. In r²SCAN and PBEsol and LAK this cell or the clean one lacks the second, refined self-consistent run, so their difference is less sure.", "r²SCAN": -0.4, "PBEsol": -0.41, "LAK": -0.4}, {"member": "Sn in place of Ru", "note": "The clean boundary has 1.5 fΩ m² in r²SCAN. In r²SCAN the guest hardly binds to this boundary, if at all, so it wouldn't gather there. Its site lies 1.2 Å from the plane. In r²SCAN and PBEsol and LAK this cell or the clean one lacks the second, refined self-consistent run, so their difference is less sure.", "r²SCAN": 0.31, "PBEsol": 0.25, "LAK": 0.37}, {"member": "Ta in place of Al", "note": "The clean boundary has 1.5 fΩ m² in r²SCAN. In r²SCAN the guest hardly binds to this boundary, if at all, so it wouldn't gather there. Its site lies 1.9 Å from the plane. In r²SCAN and PBEsol and LAK this cell or the clean one lacks the second, refined self-consistent run, so their difference is less sure.", "r²SCAN": -0.13, "PBEsol": -0.17, "LAK": -0.1}, {"member": "Ta in place of Ru", "note": "The clean boundary has 1.5 fΩ m² in r²SCAN. In r²SCAN and PBEsol and LAK this cell or the clean one lacks the second, refined self-consistent run, so their difference is less sure.", "r²SCAN": 0.56, "PBEsol": 0.52, "LAK": 0.6}, {"member": "Ti in place of Al", "note": "The clean boundary has 1.5 fΩ m² in r²SCAN. In r²SCAN the guest hardly binds to this boundary, if at all, so it wouldn't gather there. Its site lies 2.0 Å from the plane. In r²SCAN and PBEsol and LAK this cell or the clean one lacks the second, refined self-consistent run, so their difference is less sure.", "r²SCAN": -0.04, "PBEsol": -0.06, "LAK": -0.02}, {"member": "Ti in place of Ru", "note": "The clean boundary has 1.5 fΩ m² in r²SCAN. In r²SCAN and PBEsol and LAK this cell or the clean one lacks the second, refined self-consistent run, so their difference is less sure.", "r²SCAN": 0.76, "PBEsol": 0.7, "LAK": 0.82}, {"member": "W in place of Al", "note": "The clean boundary has 1.5 fΩ m² in r²SCAN. In r²SCAN the guest hardly binds to this boundary, if at all, so it wouldn't gather there. Its site lies 2.0 Å from the plane. The methods differ by more than twofold on what the guest adds, so its size is unsettled. In r²SCAN and PBEsol and LAK this cell or the clean one lacks the second, refined self-consistent run, so their difference is less sure.", "r²SCAN": 0.06, "PBEsol": -0.01, "LAK": 0.11}, {"member": "W in place of Ru", "note": "The clean boundary has 1.5 fΩ m² in r²SCAN. In r²SCAN and PBEsol and LAK this cell or the clean one lacks the second, refined self-consistent run, so their difference is less sure.", "r²SCAN": 0.7, "PBEsol": 0.57, "LAK": 0.79}, {"member": "Zn in place of Al", "note": "The clean boundary has 1.5 fΩ m² in r²SCAN. In r²SCAN and PBEsol and LAK this cell or the clean one lacks the second, refined self-consistent run, so their difference is less sure.", "r²SCAN": -0.08, "PBEsol": -0.1, "LAK": -0.09}, {"member": "Zn in place of Ru", "note": "The clean boundary has 1.5 fΩ m² in r²SCAN. In r²SCAN and PBEsol and LAK this cell or the clean one lacks the second, refined self-consistent run, so their difference is less sure.", "r²SCAN": 0.59, "PBEsol": 0.46, "LAK": 0.71}], "agreement": {"margin": 0.045, "PBEsol against r²SCAN": {"on_each_member's_sign": {"agree": 30, "disagree": 1, "too_close_to_tell": 8}, "on_each_pair's_order": {"agree": 646, "disagree": 9, "too_close_to_tell": 86}, "mean_difference": -0.0705, "mean_absolute_difference_as_percent_of_the_mean_size": 23.3, "mean_absolute_difference_in_changes_between_members_as_percent_of_their_mean_size": 16.0}, "LAK against r²SCAN": {"on_each_member's_sign": {"agree": 30, "disagree": 0, "too_close_to_tell": 4}, "on_each_pair's_order": {"agree": 508, "disagree": 0, "too_close_to_tell": 53}, "mean_difference": 0.0509, "mean_absolute_difference_as_percent_of_the_mean_size": 17.3, "mean_absolute_difference_in_changes_between_members_as_percent_of_their_mean_size": 12.6}, "LDA against r²SCAN": {"on_each_member's_sign": {"agree": 3, "disagree": 1, "too_close_to_tell": 1}, "on_each_pair's_order": {"agree": 9, "disagree": 0, "too_close_to_tell": 1}, "mean_difference": -0.172, "mean_absolute_difference_as_percent_of_the_mean_size": 57.3, "mean_absolute_difference_in_changes_between_members_as_percent_of_their_mean_size": 47.8}}}, {"quantity": "the added specific resistance at 6.49 guests per nm², in fΩ m²", "methods_and_checks": [{"for": ["Ag in place of Al", "Ag in place of Ru", "Al in place of Ru", "C as an interstitial", "Cl in place of Al", "Cl in place of Ru", "Cu in place of Al", "Cu in place of Ru", "F as an interstitial", "H as an interstitial", "Mg in place of Al", "Mg in place of Ru", "Mo in place of Al", "Mo in place of Ru", "N as an interstitial", "Ni in place of Ru", "O as an interstitial", "P in place of Al", "P in place of Ru", "Ru in place of Al", "S in place of Al", "S in place of Ru", "Si in place of Al", "Si in place of Ru", "Sn in place of Al", "Sn in place of Ru", "Ta in place of Al", "Ta in place of Ru", "Ti in place of Al", "Ti in place of Ru", "W in place of Al", "W in place of Ru", "Zn in place of Al", "Zn in place of Ru"], "about": "Landauer transmission from plane-wave DFT, in r²SCAN, PBEsol and LAK (the meta-GGA of Lebeda, Aschebrock and Kümmel), across one flat, ordered boundary that r²SCAN relaxed from potentials' proposals. The resistance leaves out the perfect crystals' ballistic one. We found no usable measurement of what a known amount of an impurity adds to a boundary's resistance. On elemental metals' clean boundaries this method missed its lab check, as in earlier studies, since real polycrystals resisted up to several times as much. The guests are an ordered array, relaxed from the lowest site that a dilute search found."}, {"for": ["Co in place of Al", "Co in place of Ru", "Mn in place of Al", "Mn in place of Ru", "Ni in place of Al"], "about": "The resistance leaves out the perfect crystals' ballistic one. We found no usable measurement of what a known amount of an impurity adds to a boundary's resistance. On elemental metals' clean boundaries this method missed its lab check, as in earlier studies, since real polycrystals resisted up to several times as much. The guests are an ordered array, relaxed from the lowest site that a dilute search found."}], "members": [{"member": "Ag in place of Al", "note": "The clean boundary has 1.5 fΩ m² in r²SCAN. In r²SCAN and PBEsol and LAK this cell or the clean one lacks the second, refined self-consistent run, so their difference is less sure.", "r²SCAN": -0.67, "PBEsol": -0.68, "LAK": -0.64}, {"member": "Ag in place of Ru", "note": "The clean boundary has 1.5 fΩ m² in r²SCAN. In r²SCAN the guest hardly binds to this boundary, if at all, so it wouldn't gather there. Its site lies 2.8 Å from the plane, inside a grain. In r²SCAN and PBEsol and LAK this cell or the clean one lacks the second, refined self-consistent run, so their difference is less sure.", "r²SCAN": 0.42, "PBEsol": 0.4, "LAK": 0.49}, {"member": "Al in place of Ru", "note": "The clean boundary has 1.5 fΩ m² in r²SCAN. In r²SCAN and PBEsol and LAK this cell or the clean one lacks the second, refined self-consistent run, so their difference is less sure.", "r²SCAN": 1.26, "PBEsol": 1.02, "LAK": 1.49}, {"member": "C as an interstitial", "note": "The clean boundary has 1.5 fΩ m² in r²SCAN. In r²SCAN the guest hardly binds to this boundary, if at all, so it wouldn't gather there. Its site lies 2.8 Å from the plane, inside a grain. From its start at the searched site the grains slid by 0.4 Å, and neighbours' distances changed by up to 0.5 Å. So the boundary has changed its form, and the added resistance includes that. In r²SCAN and PBEsol and LAK this cell or the clean one lacks the second, refined self-consistent run, so their difference is less sure.", "r²SCAN": 0.52, "PBEsol": 0.37, "LAK": 0.65}, {"member": "Cl in place of Al", "note": "The clean boundary has 1.5 fΩ m² in r²SCAN. From its start at the searched site the grains slid by 0.4 Å, and neighbours' distances changed by up to 0.5 Å. So the boundary has changed its form, and the added resistance includes that. In r²SCAN and PBEsol and LAK this cell or the clean one lacks the second, refined self-consistent run, so their difference is less sure.", "r²SCAN": 0.63, "PBEsol": 0.46, "LAK": 0.76}, {"member": "Cl in place of Ru", "note": "The clean boundary has 1.5 fΩ m² in r²SCAN. From its start at the searched site the grains slid by 1.3 Å, and neighbours' distances changed by up to 2.1 Å. So the boundary has changed its form, and the added resistance includes that. In r²SCAN and PBEsol and LAK this cell or the clean one lacks the second, refined self-consistent run, so their difference is less sure.", "r²SCAN": 2.21, "PBEsol": 1.95, "LAK": 2.56}, {"member": "Co in place of Al", "r²SCAN": 0.76, "PBEsol": 0.64, "LDA": 0.66}, {"member": "Co in place of Ru", "r²SCAN": 0.12, "PBEsol": -0.54, "LDA": -0.54}, {"member": "Cu in place of Al", "note": "The clean boundary has 1.5 fΩ m² in r²SCAN. In r²SCAN and PBEsol and LAK this cell or the clean one lacks the second, refined self-consistent run, so their difference is less sure.", "r²SCAN": -0.45, "PBEsol": -0.49, "LAK": -0.46}, {"member": "Cu in place of Ru", "note": "The clean boundary has 1.5 fΩ m² in r²SCAN. In r²SCAN the guest hardly binds to this boundary, if at all, so it wouldn't gather there. Its site lies 1.3 Å from the plane. In r²SCAN and PBEsol and LAK this cell or the clean one lacks the second, refined self-consistent run, so their difference is less sure.", "r²SCAN": -0.31, "PBEsol": -0.34, "LAK": -0.31}, {"member": "F as an interstitial", "note": "The clean boundary has 1.5 fΩ m² in r²SCAN. The methods differ by more than twofold on what the guest adds, so its size is unsettled. In r²SCAN and PBEsol and LAK this cell or the clean one lacks the second, refined self-consistent run, so their difference is less sure.", "r²SCAN": 0.15, "PBEsol": 0.0, "LAK": 0.37}, {"member": "H as an interstitial", "note": "The clean boundary has 1.5 fΩ m² in r²SCAN. In r²SCAN and PBEsol and LAK this cell or the clean one lacks the second, refined self-consistent run, so their difference is less sure.", "r²SCAN": 0.24, "PBEsol": 0.27, "LAK": 0.24}, {"member": "Mg in place of Al", "note": "The clean boundary has 1.5 fΩ m² in r²SCAN. In r²SCAN and PBEsol and LAK this cell or the clean one lacks the second, refined self-consistent run, so their difference is less sure.", "r²SCAN": -0.4, "PBEsol": -0.42, "LAK": -0.39}, {"member": "Mg in place of Ru", "note": "The clean boundary has 1.5 fΩ m² in r²SCAN. From its start at the searched site the grains slid by 0.0 Å, and neighbours' distances changed by up to 0.7 Å. So the boundary has changed its form, and the added resistance includes that. In r²SCAN and PBEsol and LAK this cell or the clean one lacks the second, refined self-consistent run, so their difference is less sure.", "r²SCAN": 1.87, "PBEsol": 1.9, "LAK": 1.86}, {"member": "Mn in place of Al", "r²SCAN": 0.36, "PBEsol": 0.31, "LDA": 0.32}, {"member": "Mn in place of Ru", "r²SCAN": 0.66, "PBEsol": 0.35, "LDA": 0.32}, {"member": "Mo in place of Al", "note": "The clean boundary has 1.5 fΩ m² in r²SCAN. In r²SCAN the guest hardly binds to this boundary, if at all, so it wouldn't gather there. Its site lies 2.0 Å from the plane. In r²SCAN and PBEsol and LAK this cell or the clean one lacks the second, refined self-consistent run, so their difference is less sure.", "r²SCAN": 1.12, "PBEsol": 0.86, "LAK": 1.4}, {"member": "Mo in place of Ru", "note": "The clean boundary has 1.5 fΩ m² in r²SCAN. In r²SCAN and PBEsol and LAK this cell or the clean one lacks the second, refined self-consistent run, so their difference is less sure.", "r²SCAN": 1.43, "PBEsol": 1.05, "LAK": 1.77}, {"member": "N as an interstitial", "note": "The clean boundary has 1.5 fΩ m² in r²SCAN. In r²SCAN the guest hardly binds to this boundary, if at all, so it wouldn't gather there. Its site lies 1.1 Å from the plane. The methods differ by more than twofold on what the guest adds, so its size is unsettled. In r²SCAN and PBEsol and LAK this cell or the clean one lacks the second, refined self-consistent run, so their difference is less sure.", "r²SCAN": 0.27, "PBEsol": 0.09, "LAK": 0.47}, {"member": "Ni in place of Al", "r²SCAN": 0.6, "PBEsol": 0.26, "LDA": 0.25}, {"member": "Ni in place of Ru", "note": "The clean boundary has 1.5 fΩ m² in r²SCAN. In r²SCAN the guest hardly binds to this boundary, if at all, so it wouldn't gather there. Its site lies 1.2 Å from the plane. In r²SCAN and PBEsol and LAK this cell or the clean one lacks the second, refined self-consistent run, so their difference is less sure.", "r²SCAN": -0.59, "PBEsol": -0.6, "LAK": -0.59}, {"member": "O as an interstitial", "note": "The clean boundary has 1.5 fΩ m² in r²SCAN. The methods differ by more than twofold on what the guest adds, so its size is unsettled. In r²SCAN and PBEsol and LAK this cell or the clean one lacks the second, refined self-consistent run, so their difference is less sure.", "r²SCAN": 0.35, "PBEsol": 0.19, "LAK": 0.51}, {"member": "P in place of Al", "note": "The clean boundary has 1.5 fΩ m² in r²SCAN. In r²SCAN and PBEsol and LAK this cell or the clean one lacks the second, refined self-consistent run, so their difference is less sure.", "r²SCAN": 0.2, "PBEsol": 0.18, "LAK": 0.2}, {"member": "P in place of Ru", "note": "The clean boundary has 1.5 fΩ m² in r²SCAN. The methods differ by more than twofold on what the guest adds, so its size is unsettled. In r²SCAN and PBEsol and LAK this cell or the clean one lacks the second, refined self-consistent run, so their difference is less sure.", "r²SCAN": 0.11, "PBEsol": -0.04, "LAK": 0.24}, {"member": "Ru in place of Al", "note": "The clean boundary has 1.5 fΩ m² in r²SCAN. In r²SCAN and PBEsol and LAK this cell or the clean one lacks the second, refined self-consistent run, so their difference is less sure.", "r²SCAN": -0.2, "PBEsol": -0.25, "LAK": -0.15}, {"member": "S in place of Al", "note": "The clean boundary has 1.5 fΩ m² in r²SCAN. In r²SCAN and PBEsol and LAK this cell or the clean one lacks the second, refined self-consistent run, so their difference is less sure.", "r²SCAN": 0.36, "PBEsol": 0.24, "LAK": 0.44}, {"member": "S in place of Ru", "note": "The clean boundary has 1.5 fΩ m² in r²SCAN. From its start at the searched site the grains slid by 2.5 Å, and neighbours' distances changed by up to 2.4 Å. So the boundary has changed its form, and the added resistance includes that. The methods differ by more than twofold on what the guest adds, so its size is unsettled. In r²SCAN and PBEsol and LAK this cell or the clean one lacks the second, refined self-consistent run, so their difference is less sure.", "r²SCAN": -0.05, "PBEsol": -0.1, "LAK": 0.01}, {"member": "Si in place of Al", "note": "The clean boundary has 1.5 fΩ m² in r²SCAN. In r²SCAN the guest hardly binds to this boundary, if at all, so it wouldn't gather there. Its site lies 2.1 Å from the plane. In r²SCAN and PBEsol and LAK this cell or the clean one lacks the second, refined self-consistent run, so their difference is less sure.", "r²SCAN": 0.03, "PBEsol": 0.04, "LAK": 0.03}, {"member": "Si in place of Ru", "note": "The clean boundary has 1.5 fΩ m² in r²SCAN. The methods differ by more than twofold on what the guest adds, so its size is unsettled. In r²SCAN and PBEsol and LAK this cell or the clean one lacks the second, refined self-consistent run, so their difference is less sure.", "r²SCAN": 0.22, "PBEsol": 0.09, "LAK": 0.34}, {"member": "Sn in place of Al", "note": "The clean boundary has 1.5 fΩ m² in r²SCAN. In r²SCAN and PBEsol and LAK this cell or the clean one lacks the second, refined self-consistent run, so their difference is less sure.", "r²SCAN": -0.51, "PBEsol": -0.56, "LAK": -0.5}, {"member": "Sn in place of Ru", "note": "The clean boundary has 1.5 fΩ m² in r²SCAN. In r²SCAN the guest hardly binds to this boundary, if at all, so it wouldn't gather there. Its site lies 1.2 Å from the plane. From its start at the searched site the grains slid by 0.0 Å, and neighbours' distances changed by up to 0.8 Å. So the boundary has changed its form, and the added resistance includes that. In r²SCAN and PBEsol and LAK this cell or the clean one lacks the second, refined self-consistent run, so their difference is less sure.", "r²SCAN": 0.74, "PBEsol": 0.69, "LAK": 0.82}, {"member": "Ta in place of Al", "note": "The clean boundary has 1.5 fΩ m² in r²SCAN. In r²SCAN the guest hardly binds to this boundary, if at all, so it wouldn't gather there. Its site lies 1.9 Å from the plane. In r²SCAN and PBEsol and LAK this cell or the clean one lacks the second, refined self-consistent run, so their difference is less sure.", "r²SCAN": 0.55, "PBEsol": 0.39, "LAK": 0.71}, {"member": "Ta in place of Ru", "note": "The clean boundary has 1.5 fΩ m² in r²SCAN. In r²SCAN and PBEsol and LAK this cell or the clean one lacks the second, refined self-consistent run, so their difference is less sure.", "r²SCAN": 2.2, "PBEsol": 1.74, "LAK": 2.76}, {"member": "Ti in place of Al", "note": "The clean boundary has 1.5 fΩ m² in r²SCAN. In r²SCAN the guest hardly binds to this boundary, if at all, so it wouldn't gather there. Its site lies 2.0 Å from the plane. In r²SCAN and PBEsol and LAK this cell or the clean one lacks the second, refined self-consistent run, so their difference is less sure.", "r²SCAN": -0.11, "PBEsol": -0.15, "LAK": -0.1}, {"member": "Ti in place of Ru", "note": "The clean boundary has 1.5 fΩ m² in r²SCAN. In r²SCAN and PBEsol and LAK this cell or the clean one lacks the second, refined self-consistent run, so their difference is less sure.", "r²SCAN": 3.64, "PBEsol": 3.02, "LAK": 4.12}, {"member": "W in place of Al", "note": "The clean boundary has 1.5 fΩ m² in r²SCAN. In r²SCAN the guest hardly binds to this boundary, if at all, so it wouldn't gather there. Its site lies 2.0 Å from the plane. In r²SCAN and PBEsol and LAK this cell or the clean one lacks the second, refined self-consistent run, so their difference is less sure.", "r²SCAN": 1.3, "PBEsol": 1.05, "LAK": 1.55}, {"member": "W in place of Ru", "note": "The clean boundary has 1.5 fΩ m² in r²SCAN. In r²SCAN and PBEsol and LAK this cell or the clean one lacks the second, refined self-consistent run, so their difference is less sure.", "r²SCAN": 1.22, "PBEsol": 0.85, "LAK": 1.67}, {"member": "Zn in place of Al", "note": "The clean boundary has 1.5 fΩ m² in r²SCAN. In r²SCAN and PBEsol and LAK this cell or the clean one lacks the second, refined self-consistent run, so their difference is less sure.", "r²SCAN": -0.18, "PBEsol": -0.21, "LAK": -0.18}, {"member": "Zn in place of Ru", "note": "The clean boundary has 1.5 fΩ m² in r²SCAN. In r²SCAN and PBEsol and LAK this cell or the clean one lacks the second, refined self-consistent run, so their difference is less sure.", "r²SCAN": 0.63, "PBEsol": 0.52, "LAK": 0.72}], "agreement": {"margin": 0.045, "PBEsol against r²SCAN": {"on_each_member's_sign": {"agree": 35, "disagree": 1, "too_close_to_tell": 3}, "on_each_pair's_order": {"agree": 686, "disagree": 17, "too_close_to_tell": 38}, "mean_difference": -0.158, "mean_absolute_difference_as_percent_of_the_mean_size": 22.8, "mean_absolute_difference_in_changes_between_members_as_percent_of_their_mean_size": 19.1}, "LAK against r²SCAN": {"on_each_member's_sign": {"agree": 32, "disagree": 0, "too_close_to_tell": 2}, "on_each_pair's_order": {"agree": 536, "disagree": 3, "too_close_to_tell": 22}, "mean_difference": 0.137, "mean_absolute_difference_as_percent_of_the_mean_size": 18.7, "mean_absolute_difference_in_changes_between_members_as_percent_of_their_mean_size": 16.4}, "LDA against r²SCAN": {"on_each_member's_sign": {"agree": 4, "disagree": 1}, "on_each_pair's_order": {"agree": 8, "disagree": 1, "too_close_to_tell": 1}, "mean_difference": -0.298, "mean_absolute_difference_as_percent_of_the_mean_size": 59.6, "mean_absolute_difference_in_changes_between_members_as_percent_of_their_mean_size": 94.3}}}]}